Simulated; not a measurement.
{"formula": "Co4Ge5", "space_group": "P-4c2", "property": "band gap", "method": {"name": "HSE06, without phonons or spin–orbit coupling", "program": "dft", "known_error": "In our tests HSE06 closed several narrow gaps, of up to 0.3 eV, and an optical one of 0.75 eV. A zero can also be false where the real crystal has a lower symmetry."}, "notes": ["The remaining notes are on the crystal's structure and ground state.", "r²SCAN puts the magnetic metals Cr, Fe and Co too low in energy beside many of their compounds, so one that has been made can seem unstable, most of all where that element is among its competing phases."], "caution": "Some of these results are doubtful; see the notes after them.", "structure": {"cell": {"a": 5.311, "c": 17.513}, "sites": [["Co", "2a", 0, 0, 0.25], ["Co", "2c", 0, 0, 0], ["Co", "4h", 0.5, 0.5, 0.1373], ["Co", "4i", 0, 0.5, 0.0548], ["Co", "4i", 0, 0.5, 0.3243], ["Ge", "4e", 0.3182, 0.3182, 0.25], ["Ge", "8j", 0.1468, 0.2287, 0.6451], ["Ge", "8j", 0.2025, 0.3398, 0.4447]], "relaxed_in": "r²SCAN", "starting_structure": "a guess, made by putting other elements into another crystal's structure, and relaxing or resizing it with learned potentials"}, "values": {"band_gap_eV": 0.0, "sizes_of_the_largest_moments_within_atomic_spheres_μB": {"Co": 1.61}}, "ground_state": {"method": "r²SCAN", "program": "dft", "energy_above_hull_meV_per_atom": 73, "band_gap_eV": 0.0, "magnetic_order": "ferrimagnetic", "kind_of_order_is_decided_in_this_method": false}, "notes_on_the_results": {"notes": ["The valence and conduction bands overlap, by at least 0.57 eV.", "It isn't counted as a half-metal in HSE06: the spin of the positive moments has a gap of 0.34 eV, but the Fermi level lies at or beyond its upper edge.", "The moments change markedly in HSE06: one on Co is 1.61 μB, against 0.65 μB in r²SCAN.", "In a metal a hybrid usually overstates the moments of d electrons, so the larger moment needn't be the right one.", "HSE06's run for the gap ends with other moments than the ground state's: the moment on one Co goes from 0.05 to 0.84 μB.", "The remaining notes are on the crystal's structure and ground state.", "DFT often gives a metal weak moments that the real one lacks, so this one's may not be real."]}, "run_times": {"this_property": ["HSE06 single point with band energies (36 atoms, 18 k-points, bands at 6 k-points, spin-polarised): 2.7 min on 32 vCPUs (Intel Xeon).", "HSE06 single point (36 atoms, 18 k-points, spin-polarised): 2.6 min on 16 vCPUs (Intel Xeon).", "Together these used 2.1 vCPU-hours."]}}